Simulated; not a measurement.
{"formula": "RbSO2F", "space_group": "P2_1/m", "property": "lattice thermal conductivity", "of": {"temperature_K": 600}, "method": {"name": "the phonons' Boltzmann equation with three-phonon, four-phonon and isotope scattering, and wave-like tunnelling between branches, on forces from r²SCAN", "program": "The DFT code, phono3py 4.13 and FourPhonon 1.3, with our own scripts for the force constants", "known_error": "In our tests near 300 K, some in PBEsol, crystals that were too anharmonic for this method or had imaginary modes came out at 0.3 to 4 times the measured value."}, "notes": ["The crystal is taken as perfectly ordered, and any mixing of its elements on one kind of site, as in a solid solution, would usually lower the conductivity, and greatly if their masses differ widely.", "Wavevectors q are in the reciprocal axes of the conventional cell.", "The remaining notes are on the crystal's structure and ground state.", "The gap in r²SCAN is typically 20 to 30% too narrow, by our tests."], "caution": "Some of these results are doubtful; see the notes after them.", "values": {"conductivity_W_per_m_K": null}, "structure": {"cell": {"a": 4.78, "b": 5.918, "c": 7.058, "beta": 106.19}, "sites": [["Rb", "2e", 0.1623, 0.25, 0.2852], ["S", "2e", 0.3966, 0.25, 0.8243], ["O", "4f", 0.3308, 0.0447, 0.7026], ["F", "2e", 0.7831, 0.25, 0.8737]], "relaxed_in": "r²SCAN", "starting_structure": "a calculated one from the Materials Project"}, "ground_state": {"method": "r²SCAN", "program": "dft", "energy_above_hull_meV_per_atom": 53, "magnetic_order": "none"}, "notes_on_the_results": {"notes": ["The conductivity isn't settled, since at 600 K the calculated widths of its phonons are on average 68.3% of their frequencies, counting none as over 100%, and we trust this perturbation theory only up to 8%. Without four-phonon scattering, whose calculated rates are unsure once they are so high, the mean width would be 8.8%. The fitted force constants give no imaginary phonon.", "The solution itself came to 1.40 W/(m K), as a mean over directions. That and the figures below may be far off, and count as no values. In our tests, crystals that were too anharmonic mostly came out at 0.4 to 0.9 times their measured conductivities, but CuI at 4 times. The force constants were fitted to the forces in 142 randomly displaced supercells, with Born charges found by perturbation theory with r²SCAN.", "By direction, the solution came to 0.48 W/(m K) along a, 2.55 along b and 0.99 along c, and its principal values are 0.43, 1.21 and 2.55. The lowest lies 16° from a.", "The heat capacity is 1.97 MJ/(m³ K). In displacements as large as classical thermal motion's, the cubic forces are 25% of the harmonic ones. The strongest bonds set that figure, which says little of a loosely held atom. Over all the modes, most of which carry little heat, the phonons' widths are on average 68.3% of their frequencies, and would be 8.8% without four-phonon scattering. Four-phonon collisions make 62% of the scattering of those that carry the heat.", "Half of the heat is carried by phonons below 33 cm⁻¹, and nine tenths below 511, in a spectrum that reaches 1228 and whose widest gap runs from 598 to 1098. Half is carried by free paths of over 0.99 nm, in modes that hold 0.90% of the heat capacity. Half is carried by phonons that are faster than 2.0 km/s, and half by those that live longer than 0.43 ps. These medians follow whichever modes still carry the heat, so more scattering can raise them. Those figures are of the mean over directions. In the worst one, half of the heat is carried by modes that hold 0.70% of the heat capacity, and the carriers' velocities have a median component that way of 1.5 km/s, and their lifetimes a median of 0.33 ps. In the best, those are 0.55%, 1.5 km/s and 0.36 ps.", "By frequency, in steps of 100 cm⁻¹ from zero, the shares of the heat are 69, 1, 0, 2, 13 and 14%, with 1% above 600. By branch, counted from the lowest at each wavevector, the first 6 carry 23, 21, 18, 2, 1 and 1%, and the other 24 together 34%.", "These are the 8 modes with the largest shares of the heat on this mesh of 891 wavevectors, each with its number of equivalent wavevectors, its frequency, speed and lifetime, and their joint share: branch 3 at q = (1/11, 0, 0), ×2, 23 cm⁻¹, 3.5 km/s, 3.4 ps, 4.1%; branch 3 at q = (1/11, 0, −1/9), ×2, 23 cm⁻¹, 3.3 km/s, 2.7 ps, 2.8%; branch 2 at q = (0, 0, 1/9), ×2, 10 cm⁻¹, 1.8 km/s, 9.7 ps, 2.5%; branch 3 at q = (0, 0, 1/9), ×2, 18 cm⁻¹, 3.3 km/s, 2.8 ps, 2.4%; branch 1 at q = (1/11, 0, −1/9), ×2, 12 cm⁻¹, 2.3 km/s, 4.0 ps, 2.0%; branch 1 at q = (1/11, 0, 0), ×2, 12 cm⁻¹, 2.3 km/s, 3.3 ps, 1.7%; branch 3 at q = (0, 1/9, 1/9), ×4, 24 cm⁻¹, 2.9 km/s, 1.2 ps, 1.6%; branch 3 at q = (0, 1/9, 0), ×2, 21 cm⁻¹, 3.2 km/s, 1.4 ps, 1.5%. The modes nearest Γ also stand for the longer waves that the mesh misses, so their shares, and those of the lowest frequencies, depend on the mesh. The four-phonon rates are sampled at random, so the lifetime and share of a mode that is scattered mostly that way can be far off.", "It would be 28% higher without four-phonon scattering, the same with one isotope of each element, and the same by relaxation times, which treat every collision as resisting the flow. Tunnelling between modes gives 93% of it, or 1.3 W/(m K), which is left out of the shares of the heat above. In grains of 100 nm, whose walls scatter every phonon, it is 1.39 W/(m K), or 99% as much. That includes 1.3 W/(m K) of tunnelling, which was calculated again with the walls' scattering added to the modes' widths. Of the heat in those grains, tunnelling aside, half is carried below 34 cm⁻¹ and nine tenths below 511, and the lowest three branches carry 61%. With tunnelling, the conductivity within such a grain is 0.48 W/(m K) along a, 2.55 along b and 0.99 along c. Tunnelling isn't calculated again for the mean values without four-phonon scattering and with one isotope of each element, but is held at 1.3 W/(m K).", "By the fitted force constants, the lowest optical mode at Γ is 42 cm⁻¹, moving the atoms mostly along b, with 38% of its kinetic energy on Rb, 27% on S, 18% on O and 17% on F; and the lowest mode of the waves that double the cell, at q = (0, 0, 1/2), is 26 cm⁻¹, moving the atoms mostly along b, with 45% of its kinetic energy on Rb, 23% on S, 18% on O and 15% on F. Under 40 cm⁻¹ the fit can be off by tens of cm⁻¹, and can hide a weak instability. A mode can be low because its atoms are heavy, so these shares needn't show which atom is held most loosely.", "At 600 K its phonons are strongly damped. Heat then also shifts their frequencies, which is left out, and can change the value by a third or more. The widths and the four-phonon share may be too high, and the conductivity too low, since the crystal has stiff bonds, with phonons up to 1228 cm⁻¹, and where such bonds swing, as in a molecular ion, this method can overstate four-phonon scattering.", "A separate calculation of its harmonic spectrum, by frozen waves, found no imaginary mode at its own wavevectors."]}, "run_times": {"this_property": ["Drawing of randomly displaced supercells: 1 s on 4 vCPUs (AMD EPYC).", "r²SCAN single point, 106 runs: from 6 s (30 atoms, 4 k-points) to 24 s (40 atoms, 2×2×2 k-mesh) on 4 vCPUs (AMD EPYC), summing to 27 min.", "r²SCAN single point, 40 runs (50 atoms): from 6 s (6 k-points) to 13 s (2×2×2 k-mesh) on 16 vCPUs (AMD EPYC), summing to 6.5 min.", "r²SCAN DFPT permittivity and Born charges with their ground state (10 atoms, 48 k-points, further k-points of its own for the field's response): 9 s on 16 vCPUs (AMD EPYC).", "phono3py and FourPhonon, phonon Boltzmann transport with three-phonon scattering and randomly sampled four-phonon processes, after a fit of force constants to given forces (10 atoms, 891 three-phonon q-points): 4.2 min on 16 vCPUs (AMD EPYC).", "Together these used 4.7 vCPU-hours."]}}